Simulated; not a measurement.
{"material": "amorphous Ge₂₂Sn₁₂Te₆₆", "family": "infrared chalcogenide glasses", "design": {"base": "Te", "second": "Ge", "second_percent": 22, "third": "Sn", "third_percent": 12, "fourth": null, "fourth_percent": 0}, "nominal_atomic_percent": {"Ge": 22.0, "Sn": 12.0, "Te": 66.0}, "method": "One cell of this glass, which learned potentials quenched from the melt and DFT then relaxed. One cell's values scatter about the glass's. The melts were cooled under a load, which was chosen to bring six trial glasses near their measured densities. So fast a quench leaves more disorder than a real glass has, and the composition may really crystallise or unmix. The cells were relaxed in r²SCAN+rVV10 at one k-point, without spin, first by VASP and then more tightly by our DFT code, which moved this cell's atoms by up to 0.11 Å. The density, the neighbours, the spectrum and HSE06's levels are our DFT code's, of the cells as it left them. The moduli, the formation energy and any dielectric constant are VASP's, of the cells as VASP had left them. A cell counts as relaxed if no force is over 0.15 eV/Å. A learned potential proposes how the ions follow a strain or a field, and directions in which it slides are pinned. That can leave one cell's modulus a fifth too high. The moduli are Voigt's averages, an upper bound. Neighbours are counted within 0.4 Å of the sum of their covalent radii but not across four-membered rings, and their means are over the atoms. The mean bond length averages each kind of bond's median. The formation energy is from the elements' crystals and molecules, whose runs had their own cutoff and k-meshes, with no correction. The electrons' responses are plain r²SCAN's. The spectrum is our DFT code's, of independent electrons on a 2×2×2 mesh, with the empty bands raised by HSE06's shift. Tauc's line is fitted where α is 100,000 to 400,000 per cm. The index is at 1550 nm, from that spectrum alone. The index leaves out the defects' absorption, below the Tauc gap or under 0.25 eV in r²SCAN. A nearly gapless cell's index can be a fifth from the others'. In plain r²SCAN this cell's gap is 0.27 eV at Γ, but 0.02 eV on the spectrum's mesh, so a gap at Γ overstates its band gap.", "check_against_measurements": {"summary": "Against measurements on chalcogenide films and glasses, this method's mean error, and its root-mean-square error in a change, were: density 3% low and 4% (32 cases, and 1 with no value); Young's modulus 14% low and 20% (32 cases); index 7% high and 11% (18 cases); dielectric constant κ 4% high and 24% (8 cases, and 2 with no value); Tauc gap 22% low and 29% (27 cases). Over amorphous materials of all sorts, they were 1% high and 2% for 50 bond lengths, and 1% high and 13% for 53 coordination numbers. Between like materials the Tauc gap did no better than predicting no change. There were too few cases to judge dielectric constant κ. No formation energy or thermal conductivity was compared. The check didn't have our DFT code's relaxation, spectra and levels, so the errors with those are untested.", "properties": {"density": {"bar": "met", "least_change_taken_as_resolved": "10%"}, "Young's modulus": {"bar": "missed, with an error in a change of 20%, against a bar of 13% and 44% for predicting no change", "least_change_taken_as_resolved": "22%"}, "refractive index": {"bar": "missed, with an error in a change of 11%, against a bar of 3.5% and 22% for predicting no change", "least_change_taken_as_resolved": "13%"}, "mean bond length": {"bar": "missed, with an error in a change of 2.7% among films, against a bar of 2% and 22% for predicting no change", "least_change_taken_as_resolved": "4%"}, "mean coordination number": {"bar": "missed, with an error in a change of 13% (15% among films), against a bar of 10% and 69% for predicting no change", "least_change_taken_as_resolved": "17%"}}, "failed": {"Tauc gap, between like materials": "an error in a change of 29%, against a bar of 9% and 24% for predicting no change"}}, "atoms_in_the_cell": {"Ge": 22, "Sn": 12, "Te": 66}, "density_g_per_cm3": 5.772, "youngs_modulus_gpa": null, "mean_coordination": 2.72, "mean_bond_length_angstrom": 2.792, "formation_energy_ev_per_atom": -0.001, "refractive_index": null, "bulk_modulus_gpa": null, "shear_modulus_gpa": null, "hse06_gap_between_levels_at_gamma_ev": 0.383, "failures": ["It gave no response to a field. As VASP had left it, its gap in r²SCAN is under 0.25 eV, which is too narrow for a finite field."], "structure_from_the_learned_potential": {"cubic_cell_side_angstrom": 14.793, "positions_angstrom": {"Ge": [[10.76, 11.671, 4.612], [9.094, 11.239, 12.461], [5.07, 2.758, 5.52], [8.062, 8.577, 3.984], [0.373, 5.005, 9.363], [12.313, 13.095, 10.244], [6.898, 8.751, 7.757], [11.786, 11.663, 0.243], [13.929, 0.191, 1.13], [0.838, 8.143, 6.014], [9.438, 8.334, 14.523], [11.753, 3.763, 10.687], [13.988, 1.577, 7.581], [13.616, 12.85, 6.714], [5.433, 4.479, 12.483], [10.11, 5.244, 1.874], [1.237, 11.516, 14.296], [0.531, 11.451, 3.522], [6.648, 11.873, 5.009], [5.2, 0.364, 6.191], [2.564, 5.354, 4.09], [7.735, 7.397, 11.105]], "Sn": [[7.789, 11.575, 1.05], [5.871, 1.995, 9.701], [2.887, 8.343, 12.485], [4.558, 0.122, 13.004], [13.702, 6.003, 5.926], [9.115, 3.696, 13.154], [11.135, 1.509, 7.999], [1.786, 8.137, 1.655], [12.942, 4.246, 14.546], [7.85, 5.212, 7.119], [5.614, 12.728, 9.167], [4.324, 3.028, 1.587]], "Te": [[10.386, 1.651, 11.275], [14.3, 10.047, 1.444], [3.271, 3.45, 11.429], [8.718, 1.206, 3.803], [14.755, 12.581, 9.085], [1.612, 14.058, 1.307], [2.676, 5.974, 10.142], [5.99, 10.112, 3.032], [13.703, 8.05, 13.173], [7.484, 14.039, 6.943], [4.986, 4.105, 7.731], [2.721, 2.682, 4.284], [8.766, 13.201, 3.381], [8.02, 6.22, 0.655], [12.18, 6.661, 1.269], [9.087, 7.473, 8.714], [5.123, 13.255, 0.563], [2.604, 12.322, 6.398], [0.245, 10.143, 12.003], [7.054, 14.268, 11.295], [12.874, 0.768, 13.597], [7.22, 9.765, 13.531], [12.308, 13.375, 2.339], [10.904, 9.378, 12.06], [6.355, 2.66, 14.102], [9.648, 13.217, 14.03], [5.445, 8.135, 9.92], [0.197, 5.898, 3.162], [4.871, 10.68, 7.025], [9.865, 5.263, 4.607], [4.064, 13.7, 4.357], [6.644, 3.754, 3.733], [4.07, 10.998, 10.986], [5.858, 0.544, 2.269], [1.073, 6.493, 14.045], [8.701, 12.148, 10.057], [0.875, 3.617, 7.205], [11.162, 5.667, 12.318], [13.682, 7.168, 8.983], [4.059, 6.214, 2.153], [8.096, 1.951, 7.643], [11.351, 1.193, 4.952], [2.485, 13.061, 12.0], [2.804, 6.379, 6.462], [11.399, 4.47, 8.222], [5.139, 6.757, 13.617], [11.522, 10.536, 9.569], [1.141, 8.807, 8.651], [12.575, 3.515, 3.971], [6.254, 7.209, 5.653], [2.369, 9.516, 4.245], [2.274, 1.466, 14.498], [3.461, 10.016, 0.116], [0.079, 0.579, 9.894], [13.615, 10.572, 5.462], [11.32, 7.533, 5.104], [3.773, 0.192, 8.376], [10.112, 9.884, 1.873], [13.473, 12.895, 12.793], [0.127, 0.009, 5.612], [10.561, 2.85, 0.874], [7.354, 4.68, 10.714], [8.789, 10.334, 5.994], [14.341, 3.376, 11.222], [14.559, 2.548, 2.148], [11.028, 13.182, 6.983]]}}, "structure_relaxed_by_dft": {"cubic_cell_side_angstrom": 14.876, "positions_angstrom": {"Ge": [[10.854, 11.795, 4.701], [9.088, 11.299, 12.495], [5.207, 2.822, 5.53], [8.25, 8.687, 3.985], [0.267, 4.985, 9.374], [12.432, 13.231, 10.285], [7.123, 8.87, 7.775], [11.823, 11.756, 0.124], [14.07, 0.19, 1.125], [0.816, 8.019, 5.892], [10.066, 8.179, 0.063], [11.76, 3.832, 10.875], [14.033, 1.544, 7.495], [13.768, 12.869, 6.783], [5.474, 4.479, 12.476], [10.096, 5.186, 2.044], [1.215, 11.563, 14.351], [0.397, 11.54, 3.376], [6.542, 11.927, 5.019], [5.356, 0.405, 6.2], [2.567, 5.3, 4.026], [7.383, 7.636, 11.281]], "Sn": [[7.851, 11.628, 1.005], [6.068, 2.03, 9.789], [2.812, 8.389, 12.526], [4.506, 0.185, 13.038], [13.666, 5.931, 5.938], [9.02, 4.026, 13.41], [11.151, 1.333, 8.496], [1.669, 8.149, 1.666], [12.908, 4.345, 14.615], [7.991, 5.355, 7.323], [5.549, 12.725, 9.124], [4.522, 3.015, 1.64]], "Te": [[10.272, 1.833, 11.58], [14.222, 10.006, 1.402], [3.307, 3.439, 11.447], [8.907, 1.194, 3.897], [0.028, 12.677, 9.175], [1.68, 14.163, 1.294], [2.605, 5.909, 10.175], [6.102, 10.197, 3.02], [13.8, 7.978, 13.17], [7.577, 13.991, 6.929], [5.144, 4.133, 7.773], [2.805, 2.664, 4.327], [8.849, 13.315, 3.36], [8.124, 6.444, 0.879], [12.12, 6.736, 1.398], [9.153, 7.629, 8.981], [5.267, 13.41, 0.46], [2.666, 12.45, 6.455], [0.211, 10.192, 12.121], [6.914, 14.159, 11.262], [13.244, 0.818, 13.613], [7.242, 9.876, 13.64], [12.293, 13.527, 2.196], [10.95, 9.501, 12.165], [6.394, 2.576, 14.048], [9.674, 13.299, 14.049], [5.334, 8.383, 9.71], [0.15, 5.839, 3.242], [4.787, 10.533, 6.693], [9.918, 5.256, 4.745], [4.139, 13.793, 4.396], [6.746, 3.885, 3.757], [3.98, 10.953, 11.014], [6.012, 0.486, 2.289], [1.042, 6.475, 14.149], [8.831, 12.184, 10.052], [0.891, 3.581, 7.228], [11.213, 5.824, 12.446], [13.73, 7.236, 9.012], [3.916, 6.214, 1.996], [8.248, 1.73, 7.771], [11.423, 1.169, 5.183], [2.473, 13.081, 12.195], [2.878, 6.431, 6.328], [11.495, 4.307, 8.345], [5.204, 6.849, 13.48], [11.477, 10.69, 9.65], [1.064, 8.815, 8.504], [12.64, 3.383, 4.03], [6.487, 7.293, 5.721], [2.243, 9.602, 4.168], [2.334, 1.536, 14.68], [3.363, 9.985, 0.135], [0.048, 0.602, 9.896], [13.607, 10.683, 5.362], [11.341, 7.561, 5.125], [3.973, 0.336, 8.44], [10.216, 10.123, 2.003], [13.513, 12.982, 12.857], [0.271, 14.736, 5.638], [10.567, 2.867, 0.869], [7.425, 4.912, 10.75], [8.823, 10.456, 6.026], [14.351, 3.426, 11.357], [14.626, 2.555, 2.135], [11.192, 13.177, 7.134]]}}, "structure_as_vasp_had_left_it": {"cubic_cell_side_angstrom": 14.886, "positions_angstrom": {"Ge": [[10.866, 11.794, 4.684], [9.089, 11.304, 12.508], [5.199, 2.821, 5.552], [8.222, 8.676, 3.958], [0.278, 4.977, 9.384], [12.442, 13.26, 10.294], [7.129, 8.862, 7.774], [11.828, 11.763, 0.125], [14.075, 0.186, 1.137], [0.821, 8.011, 5.91], [10.039, 8.208, 0.025], [11.769, 3.812, 10.862], [14.04, 1.547, 7.495], [13.772, 12.873, 6.788], [5.493, 4.484, 12.491], [10.117, 5.233, 2.024], [1.218, 11.586, 14.364], [0.438, 11.551, 3.395], [6.558, 11.936, 5.015], [5.35, 0.397, 6.214], [2.556, 5.296, 4.021], [7.436, 7.626, 11.277]], "Sn": [[7.844, 11.653, 1.008], [6.057, 2.015, 9.822], [2.818, 8.405, 12.536], [4.513, 0.206, 13.046], [13.673, 5.929, 5.95], [9.046, 4.001, 13.405], [11.184, 1.315, 8.465], [1.673, 8.158, 1.67], [12.934, 4.352, 14.619], [7.969, 5.334, 7.256], [5.559, 12.73, 9.146], [4.526, 3.024, 1.65]], "Te": [[10.292, 1.807, 11.579], [14.252, 10.035, 1.405], [3.316, 3.439, 11.476], [8.863, 1.213, 3.904], [0.023, 12.674, 9.178], [1.678, 14.162, 1.308], [2.606, 5.922, 10.197], [6.085, 10.211, 3.01], [13.807, 8.004, 13.184], [7.575, 13.994, 6.946], [5.139, 4.128, 7.802], [2.802, 2.656, 4.319], [8.849, 13.327, 3.366], [8.119, 6.448, 0.853], [12.137, 6.779, 1.345], [9.165, 7.591, 8.942], [5.264, 13.424, 0.457], [2.666, 12.45, 6.474], [0.218, 10.214, 12.12], [6.91, 14.172, 11.294], [13.226, 0.826, 13.639], [7.224, 9.903, 13.651], [12.279, 13.545, 2.205], [10.946, 9.49, 12.18], [6.412, 2.586, 14.078], [9.678, 13.313, 14.057], [5.36, 8.376, 9.734], [0.135, 5.846, 3.24], [4.806, 10.556, 6.731], [9.951, 5.349, 4.727], [4.13, 13.794, 4.405], [6.766, 3.896, 3.801], [3.989, 10.961, 11.027], [6.006, 0.483, 2.303], [1.044, 6.489, 14.152], [8.833, 12.175, 10.055], [0.898, 3.582, 7.228], [11.241, 5.807, 12.439], [13.735, 7.22, 9.022], [3.921, 6.216, 1.997], [8.251, 1.709, 7.814], [11.394, 1.184, 5.19], [2.487, 13.103, 12.196], [2.879, 6.409, 6.336], [11.499, 4.299, 8.333], [5.218, 6.864, 13.481], [11.468, 10.708, 9.656], [1.075, 8.794, 8.533], [12.655, 3.392, 4.055], [6.448, 7.306, 5.711], [2.261, 9.594, 4.186], [2.333, 1.545, 14.715], [3.369, 9.997, 0.14], [0.036, 0.603, 9.911], [13.632, 10.687, 5.362], [11.425, 7.63, 5.087], [3.965, 0.318, 8.459], [10.196, 10.129, 1.992], [13.522, 13.0, 12.869], [0.263, 14.743, 5.639], [10.587, 2.892, 0.89], [7.441, 4.892, 10.752], [8.827, 10.441, 6.008], [14.364, 3.401, 11.357], [14.638, 2.55, 2.151], [11.19, 13.17, 7.131]]}}, "notes_on_the_results": {"why_null": "Values of refractive_index that aren't known to be sound are left out. Values of youngs_modulus_gpa, bulk_modulus_gpa and shear_modulus_gpa that aren't known to be sound are left out."}, "run_times": ["melt and quench on a learned NEP in LAMMPS, and an anneal on PET-MAD-S 1.6, 6 runs (100 atoms): 732 to 1,110 s each on 4 vCPUs (AMD EPYC).", "r²SCAN+rVV10 relaxation in our DFT code, 5 runs (100 atoms): 98 to 229 s each on 8 vCPUs (AMD EPYC, Intel Xeon).", "r²SCAN optical spectrum and HSE06 levels in our DFT code, 5 runs (100 atoms): 157 to 182 s each on 16 vCPUs (AMD EPYC, Intel Xeon)."]}